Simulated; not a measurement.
{"material": "amorphous Ba₀.₆Al₀.₄O₁.₂ on GaN", "family": "amorphous insulators on GaN and silicon carbide", "design": {"channel": "GaN", "host": "Ba", "guest": "Al", "share": 0.4, "nitrogen": 0}, "what": "one periodic stack of amorphous Ba₀.₆Al₀.₄O₁.₂ and GaN(0001), with two interfaces", "formula": "Al20Ba30Ga120H18N120O69", "method": "Quenched from the melt with the learned potential PET-MAD, and partly relaxed in r²SCAN with the channel's inner planes held. The barriers use this stack's line-up, HSE06 edges for the channel, and dielectric-dependent PBE0 edges for the vibrating glass. The channel is two mirrored halves, whose backs are capped with hydrogen and face each other across a gap.", "check_against_measurements": {"summary": "Barriers for holes were compared with 18 photoemission values from three groups, mostly of simple oxides on GaN. A change of insulator within one group's values was 0.63 eV off, against 1.03 eV for predicting no change, but among the metal oxides alone it was hardly better than predicting no change. Barriers for electrons failed the same check (1.6 eV off, no better than no change), and oxynitrides, the interface's own dipole and the other properties are unchecked.", "properties": {"barrier for holes": {"bar": "missed, with an error in a change of 0.63 eV, where 0.5 was allowed and predicting no change gives 1.03", "least_change_taken_as_resolved": "0.65 eV"}}, "failed": {"barrier for electrons": "an error in a change of 1.63 eV, against a bar of 0.50 and 1.60 for predicting no change"}}, "caveats": ["The hybrid's gaps of these glasses can miss those of real films by about 2 eV either way. Silica's is 9.9 eV against a measured 8.9 (Afanas'ev and Stesmans, 2000), and MgO's barriers on GaN are 2.3 eV for holes and 0.1 for electrons, against a measured 1.2 and 2.8 (Supardan and colleagues, 2019)."], "caution": "Some of these results are doubtful; see the notes after them.", "quench_ps": 13.8, "barriers_ev": {"electrons": 1.972, "holes": 0.232}, "r2scan_gap_at_one_k_point_ev": 1.377, "largest_force_left_ev_angstrom": 0.314, "structure_from_learned_potential": {"lattice_angstrom": [[9.567, 5.524, 0.0], [-9.567, 5.524, 0.0], [0.0, 0.0, 50.946]], "sites_fractional": [["Ga", 0.0018, 0.5064, 0.542], ["Ga", 0.1668, 0.8401, 0.5535], ["Ga", 0.9945, 0.999, 0.551], ["Ga", 0.1702, 0.3352, 0.5435], ["Ga", 0.3261, 0.6595, 0.554], ["Ga", 0.3348, 0.1701, 0.5525], ["Ga", 0.5066, 0.503, 0.5498], ["Ga", 0.6636, 0.833, 0.5509], ["Ga", 0.4967, 0.999, 0.5512], ["Ga", 0.6659, 0.3307, 0.5521], ["Ga", 0.8364, 0.6699, 0.5509], ["Ga", 0.8305, 0.1649, 0.5518], ["N", 0.1683, 0.6745, 0.5383], ["N", 0.3325, 0.003, 0.5389], ["N", 0.1654, 0.1661, 0.5379], ["N", 0.3373, 0.5016, 0.5378], ["N", 0.4917, 0.8271, 0.539], ["N", 0.5005, 0.3319, 0.5383], ["N", 0.6708, 0.6713, 0.5376], ["N", 0.8317, 0.002, 0.5379], ["N", 0.6666, 0.167, 0.5384], ["N", 0.831, 0.4989, 0.5374], ["N", 0.0013, 0.8352, 0.5383], ["N", 0.0002, 0.3349, 0.5389], ["Ga", 0.1708, 0.6718, 0.4994], ["Ga", 0.3335, 0.0005, 0.5005], ["Ga", 0.1669, 0.1639, 0.4992], ["Ga", 0.3365, 0.5031, 0.4991], ["Ga", 0.4993, 0.8328, 0.5006], ["Ga", 0.4996, 0.3322, 0.5001], ["Ga", 0.6677, 0.6682, 0.4997], ["Ga", 0.833, 0.9996, 0.4999], ["Ga", 0.666, 0.1666, 0.5002], ["Ga", 0.8297, 0.4997, 0.4988], ["Ga", 0.0006, 0.8332, 0.5002], ["Ga", 0.9979, 0.3309, 0.4982], ["N", 0.0, 0.5, 0.4872], ["N", 0.1667, 0.8333, 0.4872], ["N", 0.0, 0.0, 0.4872], ["N", 0.1667, 0.3333, 0.4872], ["N", 0.3333, 0.6667, 0.4872], ["N", 0.3333, 0.1667, 0.4872], ["N", 0.5, 0.5, 0.4872], ["N", 0.6667, 0.8333, 0.4872], ["N", 0.5, 0.0, 0.4872], ["N", 0.6667, 0.3333, 0.4872], ["N", 0.8333, 0.6667, 0.4872], ["N", 0.8333, 0.1667, 0.4872], ["Ga", 0.0, 0.5, 0.4488], ["Ga", 0.1667, 0.8333, 0.4488], ["Ga", 0.0, 0.0, 0.4488], ["Ga", 0.1667, 0.3333, 0.4488], ["Ga", 0.3333, 0.6667, 0.4488], ["Ga", 0.3333, 0.1667, 0.4488], ["Ga", 0.5, 0.5, 0.4488], ["Ga", 0.6667, 0.8333, 0.4488], ["Ga", 0.5, 0.0, 0.4488], ["Ga", 0.6667, 0.3333, 0.4488], ["Ga", 0.8333, 0.6667, 0.4488], ["Ga", 0.8333, 0.1667, 0.4488], ["N", 0.1667, 0.6667, 0.4362], ["N", 0.3333, 1.0, 0.4362], ["N", 0.1667, 0.1667, 0.4362], ["N", 0.3333, 0.5, 0.4362], ["N", 0.5, 0.8333, 0.4362], ["N", 0.5, 0.3333, 0.4362], ["N", 0.6667, 0.6667, 0.4362], ["N", 0.8333, 1.0, 0.4362], ["N", 0.6667, 0.1667, 0.4362], ["N", 0.8333, 0.5, 0.4362], ["N", 0.0, 0.8333, 0.4362], ["N", 1.0, 0.3333, 0.4362], ["Ga", 0.1667, 0.6667, 0.3978], ["Ga", 0.3333, 1.0, 0.3978], ["Ga", 0.1667, 0.1667, 0.3978], ["Ga", 0.3333, 0.5, 0.3978], ["Ga", 0.5, 0.8333, 0.3978], ["Ga", 0.5, 0.3333, 0.3978], ["Ga", 0.6667, 0.6667, 0.3978], ["Ga", 0.8333, 1.0, 0.3978], ["Ga", 0.6667, 0.1667, 0.3978], ["Ga", 0.8333, 0.5, 0.3978], ["Ga", 0.0, 0.8333, 0.3978], ["Ga", 1.0, 0.3333, 0.3978], ["N", 0.0, 0.5, 0.3852], ["N", 0.1667, 0.8333, 0.3852], ["N", 0.0, 0.0, 0.3852], ["N", 0.1667, 0.3333, 0.3852], ["N", 0.3333, 0.6667, 0.3852], ["N", 0.3333, 0.1667, 0.3852], ["N", 0.5, 0.5, 0.3852], ["N", 0.6667, 0.8333, 0.3852], ["N", 0.5, 0.0, 0.3852], ["N", 0.6667, 0.3333, 0.3852], ["N", 0.8333, 0.6667, 0.3852], ["N", 0.8333, 0.1667, 0.3852], ["Ga", 0.0, 0.5, 0.3468], ["Ga", 0.1667, 0.8333, 0.3468], ["Ga", 0.0, 0.0, 0.3468], ["Ga", 0.1667, 0.3333, 0.3468], ["Ga", 0.3333, 0.6667, 0.3468], ["Ga", 0.3333, 0.1667, 0.3468], ["Ga", 0.5, 0.5, 0.3468], ["Ga", 0.6667, 0.8333, 0.3468], ["Ga", 0.5, 0.0, 0.3468], ["Ga", 0.6667, 0.3333, 0.3468], ["Ga", 0.8333, 0.6667, 0.3468], ["Ga", 0.8333, 0.1667, 0.3468], ["N", 0.1667, 0.6667, 0.3343], ["N", 0.3333, 1.0, 0.3343], ["N", 0.1667, 0.1667, 0.3343], ["N", 0.3333, 0.5, 0.3343], ["N", 0.5, 0.8333, 0.3343], ["N", 0.5, 0.3333, 0.3343], ["N", 0.6667, 0.6667, 0.3343], ["N", 0.8333, 1.0, 0.3343], ["N", 0.6667, 0.1667, 0.3343], ["N", 0.8333, 0.5, 0.3343], ["N", 0.0, 0.8333, 0.3343], ["N", 1.0, 0.3333, 0.3343], ["H", 0.3333, 1.0, 0.3142], ["H", 0.1667, 0.1667, 0.3142], ["H", 0.3333, 0.5, 0.3142], ["H", 0.5, 0.8333, 0.3142], ["H", 0.6667, 0.6667, 0.3142], ["H", 0.6667, 0.1667, 0.3142], ["H", 0.8333, 0.5, 0.3142], ["H", 0.0, 0.8333, 0.3142], ["H", 1.0, 0.3333, 0.3142], ["Ga", 1.0, 0.5019, 0.9987], ["Ga", 0.165, 0.8325, 0.997], ["Ga", 0.0076, 0.007, 0.9976], ["Ga", 0.1659, 0.3317, 0.0088], ["Ga", 0.3363, 0.6711, 0.9991], ["Ga", 0.3345, 0.1714, 0.0076], ["Ga", 0.4837, 0.4813, 0.0009], ["Ga", 0.6666, 0.8326, 0.0001], ["Ga", 0.5022, 0.0005, 0.0008], ["Ga", 0.6712, 0.3338, 0.9999], ["Ga", 0.8379, 0.6687, 0.9992], ["Ga", 0.8328, 0.1648, 0.9981], ["N", 0.1671, 0.6668, 0.0115], ["N", 0.3305, 0.9998, 0.0118], ["N", 0.1684, 0.1679, 0.0157], ["N", 0.3307, 0.5027, 0.0138], ["N", 0.5007, 0.8335, 0.0136], ["N", 0.5065, 0.3309, 0.0148], ["N", 0.6603, 0.6573, 0.0104], ["N", 0.8366, 0.0009, 0.0116], ["N", 0.6691, 0.1667, 0.0127], ["N", 0.8357, 0.5012, 0.0127], ["N", 0.0022, 0.8382, 0.0117], ["N", 0.999, 0.3345, 0.0122], ["Ga", 0.1667, 0.6666, 0.0501], ["Ga", 0.3326, 0.9971, 0.0512], ["Ga", 0.165, 0.1643, 0.0536], ["Ga", 0.3354, 0.5033, 0.0522], ["Ga", 0.5005, 0.8332, 0.0512], ["Ga", 0.503, 0.3347, 0.0526], ["Ga", 0.6669, 0.6661, 0.05], ["Ga", 0.834, 0.0004, 0.0501], ["Ga", 0.6671, 0.1667, 0.0508], ["Ga", 0.8338, 0.5006, 0.0508], ["Ga", 0.0007, 0.8343, 0.05], ["Ga", 0.9967, 0.3336, 0.0515], ["N", 0.0, 0.5, 0.0635], ["N", 0.1667, 0.8333, 0.0635], ["N", 0.0, 0.0, 0.0635], ["N", 0.1667, 0.3333, 0.0635], ["N", 0.3333, 0.6667, 0.0635], ["N", 0.3333, 0.1667, 0.0635], ["N", 0.5, 0.5, 0.0635], ["N", 0.6667, 0.8333, 0.0635], ["N", 0.5, 0.0, 0.0635], ["N", 0.6667, 0.3333, 0.0635], ["N", 0.8333, 0.6667, 0.0635], ["N", 0.8333, 0.1667, 0.0635], ["Ga", 0.0, 0.5, 0.102], ["Ga", 0.1667, 0.8333, 0.102], ["Ga", 0.0, 0.0, 0.102], ["Ga", 0.1667, 0.3333, 0.102], ["Ga", 0.3333, 0.6667, 0.102], ["Ga", 0.3333, 0.1667, 0.102], ["Ga", 0.5, 0.5, 0.102], ["Ga", 0.6667, 0.8333, 0.102], ["Ga", 0.5, 0.0, 0.102], ["Ga", 0.6667, 0.3333, 0.102], ["Ga", 0.8333, 0.6667, 0.102], ["Ga", 0.8333, 0.1667, 0.102], ["N", 0.1667, 0.6667, 0.1145], ["N", 0.3333, 1.0, 0.1145], ["N", 0.1667, 0.1667, 0.1145], ["N", 0.3333, 0.5, 0.1145], ["N", 0.5, 0.8333, 0.1145], ["N", 0.5, 0.3333, 0.1145], ["N", 0.6667, 0.6667, 0.1145], ["N", 0.8333, 1.0, 0.1145], ["N", 0.6667, 0.1667, 0.1145], ["N", 0.8333, 0.5, 0.1145], ["N", 0.0, 0.8333, 0.1145], ["N", 1.0, 0.3333, 0.1145], ["Ga", 0.1667, 0.6667, 0.1529], ["Ga", 0.3333, 1.0, 0.1529], ["Ga", 0.1667, 0.1667, 0.1529], ["Ga", 0.3333, 0.5, 0.1529], ["Ga", 0.5, 0.8333, 0.1529], ["Ga", 0.5, 0.3333, 0.1529], ["Ga", 0.6667, 0.6667, 0.1529], ["Ga", 0.8333, 1.0, 0.1529], ["Ga", 0.6667, 0.1667, 0.1529], ["Ga", 0.8333, 0.5, 0.1529], ["Ga", 0.0, 0.8333, 0.1529], ["Ga", 1.0, 0.3333, 0.1529], ["N", 0.0, 0.5, 0.1655], ["N", 0.1667, 0.8333, 0.1655], ["N", 0.0, 0.0, 0.1655], ["N", 0.1667, 0.3333, 0.1655], ["N", 0.3333, 0.6667, 0.1655], ["N", 0.3333, 0.1667, 0.1655], ["N", 0.5, 0.5, 0.1655], ["N", 0.6667, 0.8333, 0.1655], ["N", 0.5, 0.0, 0.1655], ["N", 0.6667, 0.3333, 0.1655], ["N", 0.8333, 0.6667, 0.1655], ["N", 0.8333, 0.1667, 0.1655], ["Ga", 0.0, 0.5, 0.2039], ["Ga", 0.1667, 0.8333, 0.2039], ["Ga", 0.0, 0.0, 0.2039], ["Ga", 0.1667, 0.3333, 0.2039], ["Ga", 0.3333, 0.6667, 0.2039], ["Ga", 0.3333, 0.1667, 0.2039], ["Ga", 0.5, 0.5, 0.2039], ["Ga", 0.6667, 0.8333, 0.2039], ["Ga", 0.5, 0.0, 0.2039], ["Ga", 0.6667, 0.3333, 0.2039], ["Ga", 0.8333, 0.6667, 0.2039], ["Ga", 0.8333, 0.1667, 0.2039], ["N", 0.1667, 0.6667, 0.2165], ["N", 0.3333, 1.0, 0.2165], ["N", 0.1667, 0.1667, 0.2165], ["N", 0.3333, 0.5, 0.2165], ["N", 0.5, 0.8333, 0.2165], ["N", 0.5, 0.3333, 0.2165], ["N", 0.6667, 0.6667, 0.2165], ["N", 0.8333, 1.0, 0.2165], ["N", 0.6667, 0.1667, 0.2165], ["N", 0.8333, 0.5, 0.2165], ["N", 0.0, 0.8333, 0.2165], ["N", 1.0, 0.3333, 0.2165], ["H", 0.3333, 1.0, 0.2365], ["H", 0.1667, 0.1667, 0.2365], ["H", 0.3333, 0.5, 0.2365], ["H", 0.5, 0.8333, 0.2365], ["H", 0.6667, 0.6667, 0.2365], ["H", 0.6667, 0.1667, 0.2365], ["H", 0.8333, 0.5, 0.2365], ["H", 0.0, 0.8333, 0.2365], ["H", 1.0, 0.3333, 0.2365], ["O", 0.8348, 0.647, 0.5865], ["O", 0.381, 0.1505, 0.7801], ["O", 0.2475, 0.7463, 0.8535], ["O", 0.1426, 0.386, 0.6375], ["O", 0.3755, 0.6881, 0.6797], ["O", 0.538, 0.5674, 0.8594], ["O", 0.3622, 0.7987, 0.7287], ["O", 0.8493, 0.2027, 0.963], ["O", 0.0771, 0.2372, 0.9071], ["Ba", 0.2986, 0.2393, 0.8178], ["Al", 0.5721, 0.6711, 0.7884], ["O", 0.6686, 0.8585, 0.5864], ["Ba", 0.0532, 0.76, 0.8262], ["O", 0.2456, 0.4018, 0.8662], ["O", 0.4132, 0.5978, 0.9058], ["Al", 0.8188, 0.3312, 0.9488], ["O", 0.3608, 0.2153, 0.6633], ["Al", 0.5636, 0.7675, 0.8991], ["Ba", 0.9859, 0.4536, 0.6086], ["O", 0.8437, 0.3317, 0.6446], ["O", 0.5777, 0.7281, 0.719], ["O", 0.2656, 0.5111, 0.7258], ["Al", 0.3987, 0.2042, 0.8774], ["Ba", 0.8784, 0.6968, 0.7525], ["Al", 0.2265, 0.9825, 0.779], ["O", 0.6726, 0.3328, 0.9637], ["O", 0.6614, 0.523, 0.6323], ["O", 0.8774, 0.9162, 0.7249], ["O", 0.9671, 0.167, 0.6922], ["Ba", 0.4212, 0.1598, 0.9433], ["O", 0.9727, 0.1838, 0.855], ["Al", 0.1939, 0.0522, 0.7231], ["O", 0.7095, 0.0286, 0.7351], ["Ba", 0.3481, 0.3851, 0.619], ["Ba", 0.2365, 0.3684, 0.6851], ["O", 0.3068, 0.1682, 0.5882], ["O", 0.9096, 0.5984, 0.7075], ["O", 0.5859, 0.7671, 0.8176], ["Al", 0.222, 0.0396, 0.6603], ["O", 0.0635, 0.0795, 0.9654], ["O", 0.6056, 0.2047, 0.6849], ["O", 0.2648, 0.6013, 0.587], ["Al", 0.6773, 0.5062, 0.5986], ["O", 0.4041, 0.3851, 0.9698], ["O", 0.6562, 0.8382, 0.9643], ["Ba", 0.7083, 0.6147, 0.6835], ["O", 0.4454, 0.3557, 0.8985], ["O", 0.0037, 0.66, 0.9139], ["O", 0.2219, 0.1433, 0.8673], ["Al", 0.5055, 0.8434, 0.9529], ["O", 0.5331, 0.511, 0.5849], ["Al", 0.1207, 0.2233, 0.8745], ["O", 0.2866, 0.9261, 0.6565], ["O", 0.5093, 0.4003, 0.7041], ["Ba", 0.7185, 0.3971, 0.8092], ["O", 0.9519, 0.5929, 0.7891], ["Ba", 0.6175, 0.5844, 0.9444], ["Ba", 0.938, 0.1501, 0.6381], ["Al", 0.9389, 0.9934, 0.6936], ["O", 0.645, 0.9934, 0.6317], ["O", 0.7102, 0.7525, 0.9077], ["Ba", 0.2598, 0.5537, 0.8272], ["O", 0.0046, 0.9994, 0.5864], ["Ba", 0.5868, 0.2127, 0.6321], ["Ba", 0.7775, 0.5972, 0.8824], ["Ba", 0.414, 0.4023, 0.7494], ["O", 0.6148, 0.5365, 0.7873], ["O", 0.5979, 0.8476, 0.868], ["O", 0.3902, 0.5913, 0.7828], ["O", 0.7476, 0.1458, 0.8223], ["Al", 0.9245, 0.2709, 0.8302], ["O", 0.8579, 0.6714, 0.9633], ["Al", 0.7073, 0.869, 0.7374], ["Ba", 0.174, 0.762, 0.6946], ["Ba", 0.4923, 0.0377, 0.7465], ["O", 0.1041, 0.9894, 0.8006], ["O", 0.1222, 0.0306, 0.6328], ["O", 0.8054, 0.3169, 0.9149], ["Ba", 0.8699, 0.9775, 0.8134], ["Ba", 0.5989, 0.9442, 0.6806], ["Al", 0.0013, 0.6677, 0.9481], ["O", 0.4882, 0.9828, 0.9654], ["Al", 0.3982, 0.6753, 0.7137], ["O", 0.3664, 0.6753, 0.9636], ["Al", 0.6393, 0.7388, 0.848], ["O", 0.7065, 0.8129, 0.7697], ["O", 0.1745, 0.866, 0.5896], ["Al", 0.4688, 0.2367, 0.6916], ["O", 0.515, 0.0061, 0.587], ["Ba", 0.6733, 0.1441, 0.8777], ["O", 0.6829, 0.3571, 0.5878], ["O", 0.8233, 0.1631, 0.588], ["Al", 0.4078, 0.4764, 0.8825], ["Al", 0.1586, 0.0125, 0.5998], ["O", 0.1805, 0.1927, 0.734], ["O", 0.2788, 0.8638, 0.7915], ["Ba", 0.8583, 0.3524, 0.6914], ["Ba", 0.276, 0.8254, 0.8998], ["O", 0.8213, 0.8932, 0.669], ["Ba", 0.8162, 0.8129, 0.6199], ["O", 0.3634, 0.1012, 0.7134], ["O", 0.1544, 0.9205, 0.7469], ["Ba", 0.8781, 0.0141, 0.9315], ["O", 0.8129, 0.7697, 0.8461], ["O", 0.9143, 0.4108, 0.8465], ["O", 0.5089, 0.2369, 0.85], ["O", 0.1083, 0.9979, 0.6904], ["O", 0.4211, 0.0871, 0.8975], ["Ba", 0.0343, 0.4564, 0.889], ["Ba", 0.476, 0.9381, 0.8246], ["Ba", 0.3483, 0.8027, 0.6201], ["Ba", 0.2141, 0.3991, 0.9432], ["O", 0.0475, 0.3097, 0.8047], ["O", 0.9769, 0.4964, 0.9612], ["Ba", 0.1917, 0.6302, 0.7637], ["Al", 0.6673, 0.0079, 0.5978], ["O", 0.5313, 0.8773, 0.9193], ["Ba", 0.974, 0.1881, 0.7481], ["O", 0.1542, 0.8076, 0.9616]]}, "structure_after_r2scan": {"lattice_angstrom": [[9.567, 5.524, 0.0], [-9.567, 5.524, 0.0], [0.0, 0.0, 50.946]], "sites_fractional": [["Ga", 0.0015, 0.5058, 0.5433], ["Ga", 0.1657, 0.8382, 0.5535], ["Ga", 0.9935, 0.9973, 0.5511], ["Ga", 0.1697, 0.3349, 0.5448], ["Ga", 0.3255, 0.6597, 0.5537], ["Ga", 0.3331, 0.1675, 0.5527], ["Ga", 0.505, 0.5009, 0.5504], ["Ga", 0.6629, 0.831, 0.551], ["Ga", 0.4954, 0.9971, 0.5516], ["Ga", 0.6646, 0.3288, 0.552], ["Ga", 0.8351, 0.6683, 0.551], ["Ga", 0.8283, 0.162, 0.5522], ["N", 0.1672, 0.6735, 0.538], ["N", 0.332, 0.0015, 0.5388], ["N", 0.1644, 0.1656, 0.538], ["N", 0.3366, 0.5006, 0.5379], ["N", 0.492, 0.8266, 0.5389], ["N", 0.4989, 0.33, 0.5383], ["N", 0.6691, 0.669, 0.5377], ["N", 0.8309, 0.0005, 0.5378], ["N", 0.6655, 0.1651, 0.5384], ["N", 0.8306, 0.4976, 0.5374], ["N", 0.9998, 0.8335, 0.5382], ["N", 0.9989, 0.3333, 0.5391], ["Ga", 0.1701, 0.6713, 0.4996], ["Ga", 0.3335, 0.0003, 0.5007], ["Ga", 0.1668, 0.1643, 0.4996], ["Ga", 0.3362, 0.5026, 0.4995], ["Ga", 0.4991, 0.8328, 0.5008], ["Ga", 0.4994, 0.3321, 0.5004], ["Ga", 0.6675, 0.6679, 0.5], ["Ga", 0.8328, 0.9995, 0.5001], ["Ga", 0.6657, 0.1662, 0.5004], ["Ga", 0.8301, 0.4997, 0.4992], ["Ga", 0.0004, 0.833, 0.5004], ["Ga", 0.998, 0.331, 0.4988], ["N", 0.0, 0.5, 0.4872], ["N", 0.1667, 0.8333, 0.4872], ["N", 0.0, 0.0, 0.4872], ["N", 0.1667, 0.3333, 0.4872], ["N", 0.3333, 0.6667, 0.4872], ["N", 0.3333, 0.1667, 0.4872], ["N", 0.5, 0.5, 0.4872], ["N", 0.6667, 0.8333, 0.4872], ["N", 0.5, 0.0, 0.4872], ["N", 0.6667, 0.3333, 0.4872], ["N", 0.8333, 0.6667, 0.4872], ["N", 0.8333, 0.1667, 0.4872], ["Ga", 0.0, 0.5, 0.4488], ["Ga", 0.1667, 0.8333, 0.4488], ["Ga", 0.0, 0.0, 0.4488], ["Ga", 0.1667, 0.3333, 0.4488], ["Ga", 0.3333, 0.6667, 0.4488], ["Ga", 0.3333, 0.1667, 0.4488], ["Ga", 0.5, 0.5, 0.4488], ["Ga", 0.6667, 0.8333, 0.4488], ["Ga", 0.5, 0.0, 0.4488], ["Ga", 0.6667, 0.3333, 0.4488], ["Ga", 0.8333, 0.6667, 0.4488], ["Ga", 0.8333, 0.1667, 0.4488], ["N", 0.1667, 0.6667, 0.4362], ["N", 0.3333, 1.0, 0.4362], ["N", 0.1667, 0.1667, 0.4362], ["N", 0.3333, 0.5, 0.4362], ["N", 0.5, 0.8333, 0.4362], ["N", 0.5, 0.3333, 0.4362], ["N", 0.6667, 0.6667, 0.4362], ["N", 0.8333, 1.0, 0.4362], ["N", 0.6667, 0.1667, 0.4362], ["N", 0.8333, 0.5, 0.4362], ["N", 0.0, 0.8333, 0.4362], ["N", 1.0, 0.3333, 0.4362], ["Ga", 0.1667, 0.6667, 0.3978], ["Ga", 0.3333, 1.0, 0.3978], ["Ga", 0.1667, 0.1667, 0.3978], ["Ga", 0.3333, 0.5, 0.3978], ["Ga", 0.5, 0.8333, 0.3978], ["Ga", 0.5, 0.3333, 0.3978], ["Ga", 0.6667, 0.6667, 0.3978], ["Ga", 0.8333, 1.0, 0.3978], ["Ga", 0.6667, 0.1667, 0.3978], ["Ga", 0.8333, 0.5, 0.3978], ["Ga", 0.0, 0.8333, 0.3978], ["Ga", 1.0, 0.3333, 0.3978], ["N", 0.0, 0.5, 0.3852], ["N", 0.1667, 0.8333, 0.3852], ["N", 0.0, 0.0, 0.3852], ["N", 0.1667, 0.3333, 0.3852], ["N", 0.3333, 0.6667, 0.3852], ["N", 0.3333, 0.1667, 0.3852], ["N", 0.5, 0.5, 0.3852], ["N", 0.6667, 0.8333, 0.3852], ["N", 0.5, 0.0, 0.3852], ["N", 0.6667, 0.3333, 0.3852], ["N", 0.8333, 0.6667, 0.3852], ["N", 0.8333, 0.1667, 0.3852], ["Ga", 0.0, 0.5, 0.3468], ["Ga", 0.1667, 0.8333, 0.3468], ["Ga", 0.0, 0.0, 0.3468], ["Ga", 0.1667, 0.3333, 0.3468], ["Ga", 0.3333, 0.6667, 0.3468], ["Ga", 0.3333, 0.1667, 0.3468], ["Ga", 0.5, 0.5, 0.3468], ["Ga", 0.6667, 0.8333, 0.3468], ["Ga", 0.5, 0.0, 0.3468], ["Ga", 0.6667, 0.3333, 0.3468], ["Ga", 0.8333, 0.6667, 0.3468], ["Ga", 0.8333, 0.1667, 0.3468], ["N", 0.1667, 0.6667, 0.3343], ["N", 0.3333, 1.0, 0.3343], ["N", 0.1667, 0.1667, 0.3343], ["N", 0.3333, 0.5, 0.3343], ["N", 0.5, 0.8333, 0.3343], ["N", 0.5, 0.3333, 0.3343], ["N", 0.6667, 0.6667, 0.3343], ["N", 0.8333, 1.0, 0.3343], ["N", 0.6667, 0.1667, 0.3343], ["N", 0.8333, 0.5, 0.3343], ["N", 0.0, 0.8333, 0.3343], ["N", 1.0, 0.3333, 0.3343], ["H", 0.3333, 1.0, 0.3142], ["H", 0.1667, 0.1667, 0.3142], ["H", 0.3333, 0.5, 0.3142], ["H", 0.5, 0.8333, 0.3142], ["H", 0.6667, 0.6667, 0.3142], ["H", 0.6667, 0.1667, 0.3142], ["H", 0.8333, 0.5, 0.3142], ["H", 0.0, 0.8333, 0.3142], ["H", 1.0, 0.3333, 0.3142], ["Ga", 0.9998, 0.5035, 0.9983], ["Ga", 0.1648, 0.8343, 0.996], ["Ga", 0.0064, 0.0052, 0.9986], ["Ga", 0.1659, 0.3335, 0.0099], ["Ga", 0.3379, 0.6707, 0.9986], ["Ga", 0.3354, 0.1869, 0.0012], ["Ga", 0.4839, 0.4769, 0.0034], ["Ga", 0.6664, 0.8331, 0.0001], ["Ga", 0.5, 0.0009, 0.9997], ["Ga", 0.6709, 0.3333, 0.0], ["Ga", 0.8354, 0.6676, 0.9979], ["Ga", 0.833, 0.1652, 0.9978], ["N", 0.169, 0.6684, 0.0109], ["N", 0.3303, 0.0077, 0.0097], ["N", 0.1664, 0.1679, 0.0156], ["N", 0.3328, 0.5034, 0.014], ["N", 0.5006, 0.8349, 0.0133], ["N", 0.51, 0.3306, 0.0158], ["N", 0.6594, 0.657, 0.0104], ["N", 0.8357, 0.0012, 0.0118], ["N", 0.6688, 0.1655, 0.0123], ["N", 0.8359, 0.5027, 0.0123], ["N", 0.9998, 0.8347, 0.0115], ["N", 0.9989, 0.3365, 0.0123], ["Ga", 0.1669, 0.6672, 0.0497], ["Ga", 0.3323, 0.0003, 0.0495], ["Ga", 0.1663, 0.1637, 0.053], ["Ga", 0.3356, 0.5038, 0.0525], ["Ga", 0.5002, 0.8339, 0.0509], ["Ga", 0.5018, 0.3323, 0.0527], ["Ga", 0.6672, 0.666, 0.0501], ["Ga", 0.834, 0.0007, 0.0501], ["Ga", 0.6666, 0.1662, 0.0504], ["Ga", 0.8333, 0.5007, 0.0504], ["Ga", 0.0004, 0.8335, 0.0498], ["Ga", 0.996, 0.3338, 0.0514], ["N", 0.0, 0.5, 0.0635], ["N", 0.1667, 0.8333, 0.0635], ["N", 0.0, 0.0, 0.0635], ["N", 0.1667, 0.3333, 0.0635], ["N", 0.3333, 0.6667, 0.0635], ["N", 0.3333, 0.1667, 0.0635], ["N", 0.5, 0.5, 0.0635], ["N", 0.6667, 0.8333, 0.0635], ["N", 0.5, 0.0, 0.0635], ["N", 0.6667, 0.3333, 0.0635], ["N", 0.8333, 0.6667, 0.0635], ["N", 0.8333, 0.1667, 0.0635], ["Ga", 0.0, 0.5, 0.102], ["Ga", 0.1667, 0.8333, 0.102], ["Ga", 0.0, 0.0, 0.102], ["Ga", 0.1667, 0.3333, 0.102], ["Ga", 0.3333, 0.6667, 0.102], ["Ga", 0.3333, 0.1667, 0.102], ["Ga", 0.5, 0.5, 0.102], ["Ga", 0.6667, 0.8333, 0.102], ["Ga", 0.5, 0.0, 0.102], ["Ga", 0.6667, 0.3333, 0.102], ["Ga", 0.8333, 0.6667, 0.102], ["Ga", 0.8333, 0.1667, 0.102], ["N", 0.1667, 0.6667, 0.1145], ["N", 0.3333, 1.0, 0.1145], ["N", 0.1667, 0.1667, 0.1145], ["N", 0.3333, 0.5, 0.1145], ["N", 0.5, 0.8333, 0.1145], ["N", 0.5, 0.3333, 0.1145], ["N", 0.6667, 0.6667, 0.1145], ["N", 0.8333, 1.0, 0.1145], ["N", 0.6667, 0.1667, 0.1145], ["N", 0.8333, 0.5, 0.1145], ["N", 0.0, 0.8333, 0.1145], ["N", 1.0, 0.3333, 0.1145], ["Ga", 0.1667, 0.6667, 0.1529], ["Ga", 0.3333, 1.0, 0.1529], ["Ga", 0.1667, 0.1667, 0.1529], ["Ga", 0.3333, 0.5, 0.1529], ["Ga", 0.5, 0.8333, 0.1529], ["Ga", 0.5, 0.3333, 0.1529], ["Ga", 0.6667, 0.6667, 0.1529], ["Ga", 0.8333, 1.0, 0.1529], ["Ga", 0.6667, 0.1667, 0.1529], ["Ga", 0.8333, 0.5, 0.1529], ["Ga", 0.0, 0.8333, 0.1529], ["Ga", 1.0, 0.3333, 0.1529], ["N", 0.0, 0.5, 0.1655], ["N", 0.1667, 0.8333, 0.1655], ["N", 0.0, 0.0, 0.1655], ["N", 0.1667, 0.3333, 0.1655], ["N", 0.3333, 0.6667, 0.1655], ["N", 0.3333, 0.1667, 0.1655], ["N", 0.5, 0.5, 0.1655], ["N", 0.6667, 0.8333, 0.1655], ["N", 0.5, 0.0, 0.1655], ["N", 0.6667, 0.3333, 0.1655], ["N", 0.8333, 0.6667, 0.1655], ["N", 0.8333, 0.1667, 0.1655], ["Ga", 0.0, 0.5, 0.2039], ["Ga", 0.1667, 0.8333, 0.2039], ["Ga", 0.0, 0.0, 0.2039], ["Ga", 0.1667, 0.3333, 0.2039], ["Ga", 0.3333, 0.6667, 0.2039], ["Ga", 0.3333, 0.1667, 0.2039], ["Ga", 0.5, 0.5, 0.2039], ["Ga", 0.6667, 0.8333, 0.2039], ["Ga", 0.5, 0.0, 0.2039], ["Ga", 0.6667, 0.3333, 0.2039], ["Ga", 0.8333, 0.6667, 0.2039], ["Ga", 0.8333, 0.1667, 0.2039], ["N", 0.1667, 0.6667, 0.2165], ["N", 0.3333, 1.0, 0.2165], ["N", 0.1667, 0.1667, 0.2165], ["N", 0.3333, 0.5, 0.2165], ["N", 0.5, 0.8333, 0.2165], ["N", 0.5, 0.3333, 0.2165], ["N", 0.6667, 0.6667, 0.2165], ["N", 0.8333, 1.0, 0.2165], ["N", 0.6667, 0.1667, 0.2165], ["N", 0.8333, 0.5, 0.2165], ["N", 0.0, 0.8333, 0.2165], ["N", 1.0, 0.3333, 0.2165], ["H", 0.3333, 1.0, 0.2365], ["H", 0.1667, 0.1667, 0.2365], ["H", 0.3333, 0.5, 0.2365], ["H", 0.5, 0.8333, 0.2365], ["H", 0.6667, 0.6667, 0.2365], ["H", 0.6667, 0.1667, 0.2365], ["H", 0.8333, 0.5, 0.2365], ["H", 0.0, 0.8333, 0.2365], ["H", 1.0, 0.3333, 0.2365], ["O", 0.8295, 0.6423, 0.5863], ["O", 0.3682, 0.1182, 0.7812], ["O", 0.2215, 0.6968, 0.8563], ["O", 0.1432, 0.3711, 0.6354], ["O", 0.3755, 0.6784, 0.6783], ["O", 0.4998, 0.5314, 0.8584], ["O", 0.3573, 0.7796, 0.7283], ["O", 0.8585, 0.2086, 0.9629], ["O", 0.0498, 0.1706, 0.9083], ["Ba", 0.2778, 0.2089, 0.8164], ["Al", 0.5623, 0.6439, 0.788], ["O", 0.6674, 0.8525, 0.5864], ["Ba", 0.0353, 0.7151, 0.8264], ["O", 0.2147, 0.3718, 0.8706], ["O", 0.398, 0.5773, 0.9063], ["Al", 0.8147, 0.329, 0.9486], ["O", 0.3533, 0.1898, 0.6626], ["Al", 0.5513, 0.7398, 0.8985], ["Ba", 0.9922, 0.4464, 0.61], ["O", 0.8458, 0.3225, 0.6459], ["O", 0.5724, 0.7111, 0.7182], ["O", 0.2621, 0.4942, 0.7242], ["Al", 0.3916, 0.1841, 0.876], ["Ba", 0.8697, 0.676, 0.7542], ["Al", 0.215, 0.9494, 0.78], ["O", 0.6676, 0.3275, 0.9638], ["O", 0.6587, 0.5122, 0.6325], ["O", 0.8692, 0.8967, 0.7253], ["O", 0.9577, 0.1483, 0.6924], ["Ba", 0.4287, 0.1471, 0.9403], ["O", 0.9506, 0.1474, 0.8566], ["Al", 0.1858, 0.0331, 0.7242], ["O", 0.7011, 0.0086, 0.7356], ["Ba", 0.353, 0.3697, 0.6212], ["Ba", 0.2263, 0.3431, 0.6857], ["O", 0.3017, 0.161, 0.5882], ["O", 0.8993, 0.5775, 0.7091], ["O", 0.5747, 0.7374, 0.8175], ["Al", 0.209, 0.0174, 0.6603], ["O", 0.0545, 0.0635, 0.9654], ["O", 0.5972, 0.187, 0.6849], ["O", 0.257, 0.5986, 0.586], ["Al", 0.6747, 0.4996, 0.5988], ["O", 0.3723, 0.3287, 0.9744], ["O", 0.6624, 0.8356, 0.9641], ["Ba", 0.7018, 0.6014, 0.6847], ["O", 0.4331, 0.3317, 0.8986], ["O", 0.9936, 0.6503, 0.9132], ["O", 0.2139, 0.1231, 0.8663], ["Al", 0.5119, 0.8384, 0.9523], ["O", 0.5287, 0.5029, 0.5853], ["Al", 0.1013, 0.1877, 0.8753], ["O", 0.2592, 0.8933, 0.6563], ["O", 0.4934, 0.3815, 0.7023], ["Ba", 0.7004, 0.3626, 0.8088], ["O", 0.9396, 0.5531, 0.7884], ["Ba", 0.5765, 0.5612, 0.9458], ["Ba", 0.9337, 0.1383, 0.6389], ["Al", 0.9318, 0.9758, 0.6943], ["O", 0.6427, 0.9844, 0.632], ["O", 0.685, 0.7037, 0.9077], ["Ba", 0.2557, 0.5227, 0.8278], ["O", 0.0012, 0.9944, 0.5864], ["Ba", 0.5908, 0.2064, 0.6326], ["Ba", 0.7337, 0.5294, 0.8818], ["Ba", 0.4067, 0.3794, 0.7489], ["O", 0.6102, 0.5133, 0.7858], ["O", 0.5915, 0.8187, 0.8675], ["O", 0.3796, 0.5595, 0.7827], ["O", 0.737, 0.1157, 0.8218], ["Al", 0.9127, 0.2381, 0.8309], ["O", 0.8439, 0.669, 0.9615], ["Al", 0.6989, 0.8487, 0.7376], ["Ba", 0.1623, 0.746, 0.6964], ["Ba", 0.4823, 0.0158, 0.7469], ["O", 0.0877, 0.9488, 0.8012], ["O", 0.113, 0.0176, 0.633], ["O", 0.7966, 0.3137, 0.9147], ["Ba", 0.8567, 0.9422, 0.8145], ["Ba", 0.6008, 0.9317, 0.6815], ["Al", 0.9892, 0.6609, 0.9472], ["O", 0.4927, 0.9772, 0.9642], ["Al", 0.3933, 0.6588, 0.7123], ["O", 0.3775, 0.6706, 0.9637], ["Al", 0.6204, 0.7001, 0.8478], ["O", 0.6952, 0.7889, 0.7698], ["O", 0.1706, 0.8606, 0.5892], ["Al", 0.4594, 0.2174, 0.6914], ["O", 0.5116, 0.9974, 0.5872], ["Ba", 0.6794, 0.115, 0.8789], ["O", 0.6803, 0.3514, 0.5875], ["O", 0.819, 0.1568, 0.5882], ["Al", 0.3832, 0.4484, 0.8841], ["Al", 0.1536, 0.0049, 0.6], ["O", 0.1675, 0.17, 0.7353], ["O", 0.2678, 0.8308, 0.7924], ["Ba", 0.849, 0.3344, 0.6934], ["Ba", 0.2698, 0.8026, 0.9006], ["O", 0.8158, 0.8774, 0.6693], ["Ba", 0.814, 0.8047, 0.6207], ["O", 0.3565, 0.0876, 0.7143], ["O", 0.1493, 0.8969, 0.747], ["Ba", 0.8746, 0.9378, 0.9301], ["O", 0.7875, 0.7161, 0.8466], ["O", 0.9, 0.3774, 0.8467], ["O", 0.5054, 0.2288, 0.8491], ["O", 0.1015, 0.9821, 0.691], ["O", 0.4173, 0.0652, 0.8952], ["Ba", 0.0313, 0.4531, 0.8871], ["Ba", 0.4698, 0.9124, 0.8246], ["Ba", 0.3481, 0.7877, 0.6226], ["Ba", 0.1416, 0.3078, 0.9464], ["O", 0.0436, 0.2727, 0.8073], ["O", 0.9687, 0.4951, 0.9612], ["Ba", 0.1872, 0.6058, 0.7633], ["Al", 0.6638, 1.0, 0.5982], ["O", 0.5367, 0.8626, 0.9184], ["Ba", 0.9606, 0.1665, 0.7491], ["O", 0.1434, 0.8012, 0.9607]]}, "definitions": "The barrier for holes is the channel's valence edge less the insulator's, and that for electrons is the insulator's conduction edge less the channel's. By our own rule, the glass's valence edge passes over one filled level for every 20 anions, which in oxides usually puts it 0.2 to 0.7 eV under the highest, and with nitrogen can put it further. Its conduction edge passes over up to as many empty levels that are spread over fewer than ten atoms.", "notes_on_the_results": {"known_limit": "Against 12 measured cases on GaN and SiC, ten of this method's conduction edges were within about 0.8 eV, as often high as low. MgO's was about 3 eV too low, and that of an oxide of Al and Ti 1.5 eV too high. So a change in the barrier for electrons between insulators was no better than predicting none. "}, "run_times": ["r²SCAN and HSE06 on the channel's crystal (4 atoms): 11 s on 16 vCPUs (Intel Xeon).", "melt, quench and vibrations of the glass with PET-MAD, 6 runs (99 atoms): 1,309 to 2,111 s each on 4 vCPUs (AMD EPYC).", "r²SCAN relaxation of the glass in the DFT code, 6 runs (99 atoms): 98 to 584 s each on 16 vCPUs (AMD EPYC).", "levels of the glass in the DFT code, once with HSE06 and twice with dielectric-dependent PBE0, 6 runs (99 atoms): 202 to 371 s each on 16 vCPUs (AMD EPYC).", "melt and quench of the insulator on the channel with PET-MAD, 10 runs (287 atoms): 1,217 to 4,203 s each on 16 vCPUs (AMD EPYC).", "r²SCAN relaxation of the stack in the DFT code, 10 runs (377 atoms): 624 to 1,492 s each on 16 vCPUs (AMD EPYC, Intel Xeon)."]}